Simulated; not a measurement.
{"formula": "CoAuF6", "space_group": "P-1", "property": "dielectric response", "method": {"name": "r²SCAN+U+rVV10 (U = 2.3 eV on Co) finite displacements for the vibrations and the Born charges, by forces and Berry phases, and HSE06 perturbation theory for the electronic permittivity, at 0 K, in its magnetic order", "program": "dft", "known_error": "In our tests of this method on magnetic insulators in which HSE06 gave a value, most of them with a U, the electronic permittivity was typically 5% from the measured one (12 crystals, whose mean errors reached 10%), and the static one typically 7% (15, many measured at room temperature, whose mean errors reached 21%), but no tested crystal was made of layers or chains."}, "notes": ["Perturbation theory here doesn't take r²SCAN with spin, so the electronic permittivity is HSE06's, on the same structure.", "The indices and the reflectance, at normal incidence, hold well below the gap and above the vibrations, and the polarisability is by Clausius and Mossotti's relation. A single permittivity is a mean over directions, and the single index and the reflectance follow from the mean electronic permittivity. The principal indices are listed lowest first, and the birefringence is their spread.", "Tensors have x along a and y in the plane of a and b, and a Born tensor is that of the atom at its site's listed position, with a row for each direction of the field. An element's sites are numbered in the structure's order.", "The listed frequencies are harmonic, at Γ and transverse, with each degenerate set given once. Stability away from Γ wasn't calculated.", "The values leave out spin–orbit coupling.", "The remaining notes are on the crystal's structure and ground state.", "In our tests on five chlorides and bromides, the gap in r²SCAN with a U was up to 1.5 eV too narrow. We have tested no fluoride, whose gap may be several eV too narrow.", "r²SCAN+U+rVV10 can choose the wrong magnetic order, or give one to a crystal that really has none."], "values": {"static_permittivity": 6.2, "electronic_permittivity": 2.92, "ionic_permittivity": 3.28, "refractive_index": 1.71, "principal_refractive_indices": [1.581, 1.733, 1.801], "birefringence": 0.22, "reflectance_below_the_gap": 0.068, "electronic_polarisability_Å3_per_formula_unit": 9.7, "static_permittivity_tensor": [[6.39, -0.34, -0.13], [-0.34, 4.99, -1.6], [-0.13, -1.6, 7.21]], "electronic_permittivity_tensor": [[2.94, 0.29, 0.17], [0.29, 2.73, -0.03], [0.17, -0.03, 3.08]], "born_charges_e": [{"site": "Co", "mean": 3.43, "tensor": [[3.44, -0.37, 0.24], [0.75, 3.14, 0.12], [0.03, 0.15, 3.71]]}, {"site": "Au", "mean": 2.59, "tensor": [[2.78, 0.92, 0.26], [0.24, 2.08, -0.42], [0.45, -0.52, 2.91]]}, {"site": "F1", "mean": -0.94, "tensor": [[-1.22, 0.27, -0.8], [0.2, -0.52, 0.21], [-0.79, 0.24, -1.08]]}, {"site": "F2", "mean": -0.95, "tensor": [[-1.04, -0.4, 0.75], [-0.43, -0.69, 0.49], [0.72, 0.5, -1.11]]}, {"site": "F3", "mean": -1.12, "tensor": [[-0.84, -0.13, -0.2], [-0.26, -1.4, -0.55], [-0.17, -0.56, -1.11]]}], "infrared_active_frequencies_cm-1": [110, 144, 168, 202, 212, 218, 231, 346, 364, 565, 577, 680], "permittivity_that_each_adds": [0.74, 0.06, 0.13, 0.75, 0.23, 0.39, 0.1, 0.11, 0.13, 0.23, 0.22, 0.19], "other_optical_frequencies_cm-1": [94, 143, 190, 234, 253, 300, 532, 543, 611], "highest_polar_longitudinal_frequency_cm-1": 749}, "structure": {"cell": {"a": 4.855, "b": 5.247, "c": 5.343, "alpha": 111.47, "beta": 91.17, "gamma": 121.39}, "sites": [["Co", "1a", 0, 0, 0], ["Au", "1f", 0.5, 0, 0.5], ["F", "2i", 0.081, 0.8152, 0.2465], ["F", "2i", 0.2455, 0.8499, 0.7507], ["F", "2i", 0.3731, 0.3923, 0.2036]], "relaxed_in": "r²SCAN+U+rVV10 (U = 2.3 eV on Co)", "starting_structure": "a calculated one from the Alexandria database"}, "ground_state": {"method": "r²SCAN+U+rVV10", "program": "dft", "energy_above_hull_meV_per_atom": 14, "magnetic_order": "antiferromagnetic"}, "notes_on_the_results": {"notes": ["Light that passes straight through the layers has indices of 1.702 and 1.741, which differ by 0.038.", "For a field straight across the layers the static permittivity is 4.16. Of the 3.28 that the ions add to the mean permittivity, 0.75 comes from the vibration at 202 cm⁻¹ (kinetic energy 60% Co and 34% F), 0.74 from that at 110 cm⁻¹ (89% F and 10% Au) and 0.39 from that at 218 cm⁻¹ (53% F, 33% Co and 14% Au). The polar vibrations' mean frequency, weighted by what each adds and taken over inverse squares, is 176 cm⁻¹.", "The lowest optical vibration's kinetic energy is 100% F, and the highest one's 62% F and 38% Co.", "The structure's symmetry forbids piezoelectricity.", "For comparison, the crystal was relaxed again and calculated wholly in PBEsol, with a U of 3.32 eV on Co, without dispersion forces. Its volume there is 10.2% larger. Its gap on the k-mesh is then 1.44 eV. That gives a mean electronic permittivity of 3.38 and a static one of 6.60, with the lowest vibration at 78 cm⁻¹. That relaxation, and any run in PBEsol with phonons or Berry phases, count in this record's times, but not in its values."]}, "run_times": {"this_property": ["r²SCAN+U+rVV10 finite-difference Γ-point phonons with their ground state (16 atoms, 80 k-points, spin-polarised): 13 min on 16 vCPUs (Intel Xeon).", "r²SCAN+U+rVV10 single point with Berry-phase polarisation, 25 runs (16 atoms, 144 k-points, spin-polarised): 15 to 51 s each on 16 vCPUs, summing to 14 min.", "HSE06 single point (16 atoms, 24 k-points, spin-polarised): 2.9 min on 16 vCPUs (Intel Xeon).", "HSE06 DFPT permittivity and Born charges with their ground state (16 atoms, 24 k-points, further k-points of its own for the field's response, spin-polarised): 7.2 min on 32 vCPUs (Intel Xeon).", "PBEsol+U single point, 4 runs (16 atoms, spin-polarised): from 7 s (24 k-points, light settings) to 21 s (60 k-points) on 4 vCPUs (AMD EPYC), summing to 51 s.", "PBEsol+U search for the lowest filling of the orbitals, 2 runs (16 atoms, spin-polarised, light settings): 6 s (12 k-points) and 8 s (18 k-points) on 4 vCPUs (AMD EPYC).", "PBEsol+U relaxation, 3 runs (16 atoms, spin-polarised): from 10 s (50 k-points, 2 steps) to 23 s (60 k-points, 11 steps) on 16 vCPUs (AMD EPYC), summing to 49 s.", "PBEsol+U single point with band energies, 2 runs (16 atoms, 168 k-points, spin-polarised): 11 s (bands at 52 k-points) and 24 s (bands at 145 k-points) on 16 vCPUs (AMD EPYC).", "PBEsol+U DFPT Γ-point phonons, permittivity and Born charges with their ground state (16 atoms, 108 k-points, further k-points of its own for the field's response, spin-polarised): 2.3 min on 16 vCPUs (Intel Xeon).", "Together these used 13 vCPU-hours."]}}